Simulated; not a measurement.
{"formula": "BiCu2VO6", "space_group": "P-1", "property": "Bader charges", "method": {"name": "r²SCAN+U (U = 3 eV on Cu and 1 eV on V), with Bader's analysis of the density", "program": "our DFT code", "known_error": "In our tests on over 100 crystals, our DFT code's and VASP's mean charges of an element differed by 0.01 e in the median, and by about 0.3 e at most, in perchlorates, where our DFT code's match a calculation with all the electrons."}, "notes": ["Sites are numbered by element in the order of the structure's list, and are given only where an element's atoms differ by 0.05 e or more.", "A Bader charge is not an oxidation state: in a salt it's usually smaller, and in an alloy it also counts how the atoms share the space.", "Our own script averages the atoms' charges, and gives any maximum of the density on a bond between two like atoms of a non-metal or metalloid to those atoms.", "The values leave out spin–orbit coupling.", "The remaining notes are on the crystal's structure and ground state.", "In our tests on ten oxides and oxychlorides of divalent Cu, the gap in r²SCAN with a U missed measured ones by 0.4 eV on average, and was from 1.0 too narrow to 0.4 too wide.", "r²SCAN+U can choose the wrong magnetic order, or give one to a crystal that really has none.", "Where Cu is beyond divalent, the gap and the moments can be false: r²SCAN with a U gave both to LaCuO₃, whose films are paramagnetic metals (Wang et al., arXiv:2504.07369, 2025)."], "caution": "The crystal's structure or ground state is in some doubt; see the notes after the results.", "structure": {"cell": {"a": 7.806, "b": 9.018, "c": 12.849, "alpha": 90.78, "beta": 107.67, "gamma": 115.41}, "sites": [["Bi", "2i", 0.0809, 0.0335, 0.1542], ["Bi", "2i", 0.0997, 0.7087, 0.4681], ["Bi", "2i", 0.1294, 0.4088, 0.8352], ["Cu", "2i", 0.232, 0.4651, 0.3606], ["Cu", "2i", 0.2381, 0.821, 0.0248], ["Cu", "2i", 0.2431, 0.1763, 0.7006], ["Cu", "2i", 0.3527, 0.8244, 0.2958], ["Cu", "2i", 0.3873, 0.5217, 0.6325], ["Cu", "2i", 0.4092, 0.1889, 0.9799], ["V", "2i", 0.2849, 0.8507, 0.7692], ["V", "2i", 0.3142, 0.154, 0.4621], ["V", "2i", 0.3257, 0.4908, 0.1242], ["O", "2i", 0.0366, 0.7891, 0.7321], ["O", "2i", 0.0821, 0.3552, 0.0738], ["O", "2i", 0.1324, 0.6236, 0.3118], ["O", "2i", 0.1547, 0.8153, 0.1558], ["O", "2i", 0.1655, 0.4902, 0.4935], ["O", "2i", 0.1765, 0.1482, 0.5421], ["O", "2i", 0.1797, 0.0103, 0.0016], ["O", "2i", 0.1821, 0.9861, 0.3565], ["O", "2i", 0.183, 0.3622, 0.6831], ["O", "2i", 0.1999, 0.1884, 0.8439], ["O", "2i", 0.3273, 0.7198, 0.7001], ["O", "2i", 0.3618, 0.6724, 0.0656], ["O", "2i", 0.3784, 0.8557, 0.9131], ["O", "2i", 0.3862, 0.3425, 0.4113], ["O", "2i", 0.3962, 0.0506, 0.732], ["O", "2i", 0.4088, 0.5389, 0.2698], ["O", "2i", 0.4634, 0.4091, 0.092], ["O", "2i", 0.4713, 0.8469, 0.4548]], "relaxed_in": "r²SCAN+U (U = 3 eV on Cu and 1 eV on V)", "starting_structure": "a calculated one from the Materials Project"}, "values": {"mean_charges_e": {"Bi": 1.97, "Cu": 1.25, "V": 2.26, "O": -1.12}, "charges_of_unlike_sites_e": {"O1": -1.05, "O2": -1.05, "O3": -1.17, "O4": -1.18, "O5": -1.19, "O6": -1.04, "O7": -1.18, "O8": -1.12, "O9": -1.16, "O10": -1.18, "O11": -1.05, "O12": -1.13, "O13": -1.14, "O14": -1.12, "O15": -1.14, "O16": -1.14, "O17": -1.06, "O18": -1.06}, "mean_basin_volumes_Å3": {"Bi": 19.8, "Cu": 10.0, "V": 7.5, "O": 13.4}}, "ground_state": {"method": "r²SCAN+U", "program": "our DFT code", "energy_above_hull_meV_per_atom": 23, "magnetic_order": "ferrimagnetic"}, "notes_on_the_results": {"notes": ["The remaining notes are on the crystal's structure and ground state.", "The crystal's relaxation moved far from the starting structure.", "The crystal's relaxation began in space group C2/m with 60 atoms in the primitive cell, and didn't keep that symmetry.", "Its opposed Cu moments are equal, as in an antiferromagnet, and it counts as ferrimagnetic only because no symmetry relates their sites.", "The pattern of the opposed spins is in doubt, since the order that was lowest in rougher runs seems to lack a change of structure by which the ground state gained."]}, "run_times": {"this_property": ["Our DFT code, r²SCAN+U single point with Bader charges (60 atoms, 60 k-points, spin-polarised): 13 min on 16 vCPUs (AMD EPYC)."]}}